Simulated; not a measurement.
{"series": "Ions by the loss of O from WOSₙ, in the gas", "what_changes": "the number of S ligands, n", "about": "These values are gathered from the members' own records, and the series may have further members that aren't given here. A pair of members is compared in the methods that have both. The methods disagree on it if two put it in opposite orders, each by more than any stated margin, and it's otherwise too close to tell if one is within that margin. Signs are counted likewise. A percentage is null where the mean size is within the margin. Agreement between methods doesn't show that they're right.", "quantities": [{"quantity": "the threshold at 0 K of dissociative attachment, with the electron on what is lost, in eV", "methods_and_checks": ["A threshold is the least energy that an electron has to bring for the parts at rest, with no barrier or resonance calculated, and a negative one means that the step gives out energy. Single points in PySCF, in a triple-zeta basis with diffuse functions (quadruple zeta for CCSD(T)), on ωB97X-D3(BJ) structures, with a shared spin–orbit shift and, unless the value is vertical, zero-point energy. A member may never have been made. Each ion has the lowest form that any start reached. Other isomers weren't searched for, and may lie lower. Thresholds of attachment aren't checked against measurements."], "members": [{"member": "e⁻ + WO → W + O⁻", "note": "The methods disagree on the spin of WO: the singlet is lower in r²SCAN-D4, by up to 0.03 eV. The relaxed WO is taken as the triplet in every method. CCSD(T) is unsure, since its triples move it by 0.64 eV for this value. Its own record has more doubts.", "ωB97M-V": 5.84, "PBE0-D3(BJ)": 5.44, "r²SCAN-D4": 5.44, "B2GP-PLYP-D3(BJ)": 6.26, "CCSD(T)": 6.01}, {"member": "e⁻ + WOS → WS + O⁻", "note": "The methods disagree on the spin of WOS: the triplet is lower in PBE0-D3(BJ), by up to 0.05 eV. The relaxed WOS is taken as the singlet in every method. The methods disagree on the spin of WS: the quintet is lower in PBE0-D3(BJ) and r²SCAN-D4, by up to 0.31 eV. The relaxed WS is taken as the triplet in every method. Its own record has more doubts.", "ωB97M-V": 5.37, "PBE0-D3(BJ)": 5.66, "r²SCAN-D4": 6.11, "B2GP-PLYP-D3(BJ)": 5.84, "CCSD(T)": 5.56}, {"member": "e⁻ + WOS2 → WS2 + O⁻", "note": "The singlet of WS2 lies too close to its triplet to be sure of its spin.", "ωB97M-V": 4.89, "PBE0-D3(BJ)": 4.98, "r²SCAN-D4": 5.15, "B2GP-PLYP-D3(BJ)": 5.41, "CCSD(T)": 5.19}], "agreement": {"margin": 0.05, "all methods": {"on_each_member's_sign": {"agree": 3, "disagree": 0}, "on_each_pair's_order": {"agree": 2, "disagree": 1}}, "PBE0-D3(BJ) against ωB97M-V": {"on_each_member's_sign": {"agree": 3, "disagree": 0}, "on_each_pair's_order": {"agree": 2, "disagree": 1}, "mean_difference": -0.00667, "mean_absolute_difference_as_percent_of_the_mean_size": 4.8, "mean_absolute_difference_in_changes_between_members_as_percent_of_their_mean_size": 72.6}, "r²SCAN-D4 against ωB97M-V": {"on_each_member's_sign": {"agree": 3, "disagree": 0}, "on_each_pair's_order": {"agree": 2, "disagree": 1}, "mean_difference": 0.2, "mean_absolute_difference_as_percent_of_the_mean_size": 8.7, "mean_absolute_difference_in_changes_between_members_as_percent_of_their_mean_size": 120.0}, "B2GP-PLYP-D3(BJ) against ωB97M-V": {"on_each_member's_sign": {"agree": 3, "disagree": 0}, "on_each_pair's_order": {"agree": 3, "disagree": 0}, "mean_difference": 0.47, "mean_absolute_difference_as_percent_of_the_mean_size": 8.8, "mean_absolute_difference_in_changes_between_members_as_percent_of_their_mean_size": 10.5}, "CCSD(T) against ωB97M-V": {"on_each_member's_sign": {"agree": 3, "disagree": 0}, "on_each_pair's_order": {"agree": 3, "disagree": 0}, "mean_difference": 0.22, "mean_absolute_difference_as_percent_of_the_mean_size": 4.1, "mean_absolute_difference_in_changes_between_members_as_percent_of_their_mean_size": 13.7}}}, {"quantity": "the threshold at 0 K of dissociative ionisation, in eV", "methods_and_checks": ["A threshold is the least energy that an electron has to bring for the parts at rest, with no barrier or resonance calculated, and a negative one means that the step gives out energy. Single points in PySCF, in a triple-zeta basis with diffuse functions (quadruple zeta for CCSD(T)), on ωB97X-D3(BJ) structures, with a shared spin–orbit shift and, unless the value is vertical, zero-point energy. A member may never have been made. Each ion has the lowest form that any start reached. Other isomers weren't searched for, and may lie lower. The check that follows covers only the members that are marked as within it. On 16 measured thresholds of dissociative ionisation (of halomethanes, three hydrides and three carbonyls), ωB97M-V is off by a mean of 0.25 eV (2.1%), which passes the limit of 3% that was set beforehand, as do its trends."], "members": [{"member": "e⁻ + WO → W⁺ + O + 2 e⁻", "note": "The methods disagree on the spin of WO: the singlet is lower in r²SCAN-D4, by up to 0.03 eV. The relaxed WO is taken as the triplet in every method. CCSD(T) is unsure, since its triples move it by 0.89 eV for this value. Its own record has more doubts.", "ωB97M-V": 14.89, "PBE0-D3(BJ)": 14.62, "r²SCAN-D4": 14.85, "B2GP-PLYP-D3(BJ)": 15.16, "CCSD(T)": 15.04}, {"member": "e⁻ + WOS → WS⁺ + O + 2 e⁻", "note": "The methods disagree on the spin of WOS: the triplet is lower in PBE0-D3(BJ), by up to 0.05 eV. The relaxed WOS is taken as the singlet in every method. CCSD(T) is unsure, since its triples move it by 0.69 eV for this value. Its own record has more doubts.", "ωB97M-V": 14.48, "PBE0-D3(BJ)": 14.33, "r²SCAN-D4": 14.75, "B2GP-PLYP-D3(BJ)": 14.74, "CCSD(T)": 14.5}, {"member": "e⁻ + WOS2 → WS2⁺ + O + 2 e⁻", "note": "In the reference determinant of B2GP-PLYP-D3(BJ), WS2⁺ is a mixture of spins (⟨S²⟩ is 1.10, against 0.75 for a pure doublet), which makes B2GP-PLYP-D3(BJ) less sure.", "ωB97M-V": 14.47, "PBE0-D3(BJ)": 14.43, "r²SCAN-D4": 14.73, "B2GP-PLYP-D3(BJ)": 14.8, "CCSD(T)": 14.51}], "agreement": {"margin": 0.05, "all methods": {"on_each_member's_sign": {"agree": 3, "disagree": 0}, "on_each_pair's_order": {"agree": 2, "disagree": 0, "too_close_to_tell": 1}}, "PBE0-D3(BJ) against ωB97M-V": {"on_each_member's_sign": {"agree": 3, "disagree": 0}, "on_each_pair's_order": {"agree": 2, "disagree": 0, "too_close_to_tell": 1}, "mean_difference": -0.153, "mean_absolute_difference_as_percent_of_the_mean_size": 1.0, "mean_absolute_difference_in_changes_between_members_as_percent_of_their_mean_size": 54.8}, "r²SCAN-D4 against ωB97M-V": {"on_each_member's_sign": {"agree": 3, "disagree": 0}, "on_each_pair's_order": {"agree": 2, "disagree": 0, "too_close_to_tell": 1}, "mean_difference": 0.163, "mean_absolute_difference_as_percent_of_the_mean_size": 1.3, "mean_absolute_difference_in_changes_between_members_as_percent_of_their_mean_size": 73.8}, "B2GP-PLYP-D3(BJ) against ωB97M-V": {"on_each_member's_sign": {"agree": 3, "disagree": 0}, "on_each_pair's_order": {"agree": 2, "disagree": 0, "too_close_to_tell": 1}, "mean_difference": 0.287, "mean_absolute_difference_as_percent_of_the_mean_size": 2.0, "mean_absolute_difference_in_changes_between_members_as_percent_of_their_mean_size": 16.7}, "CCSD(T) against ωB97M-V": {"on_each_member's_sign": {"agree": 3, "disagree": 0}, "on_each_pair's_order": {"agree": 2, "disagree": 0, "too_close_to_tell": 1}, "mean_difference": 0.07, "mean_absolute_difference_as_percent_of_the_mean_size": 0.5, "mean_absolute_difference_in_changes_between_members_as_percent_of_their_mean_size": 31.0}}}, {"quantity": "the threshold at 0 K of dissociative attachment, with the electron on what remains, in eV", "methods_and_checks": ["A threshold is the least energy that an electron has to bring for the parts at rest, with no barrier or resonance calculated, and a negative one means that the step gives out energy. Single points in PySCF, in a triple-zeta basis with diffuse functions (quadruple zeta for CCSD(T)), on ωB97X-D3(BJ) structures, with a shared spin–orbit shift and, unless the value is vertical, zero-point energy. A member may never have been made. Each ion has the lowest form that any start reached. Other isomers weren't searched for, and may lie lower. Thresholds of attachment aren't checked against measurements."], "members": [{"member": "e⁻ + WO → W⁻ + O", "note": "The methods disagree on the spin of WO: the singlet is lower in r²SCAN-D4, by up to 0.03 eV. The relaxed WO is taken as the triplet in every method. The spin–orbit shift, which is only rough for a transition metal's ions, is 0.15 eV for this value.", "ωB97M-V": 6.25, "PBE0-D3(BJ)": 6.05, "r²SCAN-D4": 6.23, "B2GP-PLYP-D3(BJ)": 6.62, "CCSD(T)": 6.31}, {"member": "e⁻ + WOS → WS⁻ + O", "note": "The methods disagree on the spin of WOS: the triplet is lower in PBE0-D3(BJ), by up to 0.05 eV. The relaxed WOS is taken as the singlet in every method. The methods disagree on the spin of WS⁻: the sextet is lower in PBE0-D3(BJ) and r²SCAN-D4, by up to 0.14 eV. The relaxed WS⁻ is taken as the quartet in every method. Its own record has more doubts.", "ωB97M-V": 5.24, "PBE0-D3(BJ)": 5.4, "r²SCAN-D4": 5.88, "B2GP-PLYP-D3(BJ)": 5.82, "CCSD(T)": 5.43}, {"member": "e⁻ + WOS2 → WS2⁻ + O", "note": "CCSD(T) is unsure, since its triples move it by 0.80 eV for this value.", "ωB97M-V": 3.77, "PBE0-D3(BJ)": 3.84, "r²SCAN-D4": 4.23, "B2GP-PLYP-D3(BJ)": 4.5, "CCSD(T)": 4.09}], "agreement": {"margin": 0.05, "all methods": {"on_each_member's_sign": {"agree": 3, "disagree": 0}, "on_each_pair's_order": {"agree": 3, "disagree": 0}}, "PBE0-D3(BJ) against ωB97M-V": {"on_each_member's_sign": {"agree": 3, "disagree": 0}, "on_each_pair's_order": {"agree": 3, "disagree": 0}, "mean_difference": 0.01, "mean_absolute_difference_as_percent_of_the_mean_size": 2.8, "mean_absolute_difference_in_changes_between_members_as_percent_of_their_mean_size": 14.5}, "r²SCAN-D4 against ωB97M-V": {"on_each_member's_sign": {"agree": 3, "disagree": 0}, "on_each_pair's_order": {"agree": 3, "disagree": 0}, "mean_difference": 0.36, "mean_absolute_difference_as_percent_of_the_mean_size": 7.3, "mean_absolute_difference_in_changes_between_members_as_percent_of_their_mean_size": 26.6}, "B2GP-PLYP-D3(BJ) against ωB97M-V": {"on_each_member's_sign": {"agree": 3, "disagree": 0}, "on_each_pair's_order": {"agree": 3, "disagree": 0}, "mean_difference": 0.56, "mean_absolute_difference_as_percent_of_the_mean_size": 11.0, "mean_absolute_difference_in_changes_between_members_as_percent_of_their_mean_size": 14.5}, "CCSD(T) against ωB97M-V": {"on_each_member's_sign": {"agree": 3, "disagree": 0}, "on_each_pair's_order": {"agree": 3, "disagree": 0}, "mean_difference": 0.19, "mean_absolute_difference_as_percent_of_the_mean_size": 3.7, "mean_absolute_difference_in_changes_between_members_as_percent_of_their_mean_size": 10.5}}}]}